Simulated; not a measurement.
{"formula": "ScAgAl2", "space_group": "Pnma", "property": "Bader charges", "method": {"name": "r²SCAN, with Bader's analysis of the density", "program": "our DFT code", "known_error": "In our tests on over 100 crystals, our DFT code's and VASP's mean charges of an element differed by 0.01 e in the median, and by about 0.3 e at most, in perchlorates, where our DFT code's match a calculation with all the electrons."}, "notes": ["Sites are numbered by element in the order of the structure's list, and are given only where an element's atoms differ by 0.05 e or more.", "A Bader charge is not an oxidation state: in a salt it's usually smaller, and in an alloy it also counts how the atoms share the space.", "Our own script averages the atoms' charges, and gives any maximum of the density on a bond between two like atoms of a non-metal or metalloid to those atoms.", "Electrons between the atoms, as in an electride, count as an atom's unless the density has a maximum there."], "structure": {"cell": {"a": 6.662, "b": 4.278, "c": 10.069}, "sites": [["Sc", "4c", 0.2247, 0.25, 0.1766], ["Ag", "4c", 0.4476, 0.25, 0.9072], ["Al", "4c", 0.071, 0.25, 0.8361], ["Al", "4c", 0.299, 0.25, 0.4657]], "relaxed_in": "r²SCAN", "starting_structure": "a calculated one from the Alexandria database"}, "values": {"mean_charges_e": {"Sc": 1.47, "Ag": -1.51, "Al": 0.02}, "charges_of_unlike_sites_e": {"Al1": -0.02, "Al2": 0.07}, "mean_basin_volumes_Å3": {"Sc": 12.4, "Ag": 25.2, "Al": 17.0}}, "ground_state": {"method": "r²SCAN", "program": "our DFT code", "energy_above_hull_meV_per_atom": 20, "magnetic_order": "none"}, "run_times": {"this_property": ["Our DFT code, r²SCAN single point with Bader charges (16 atoms, 324 k-points): 19 s on 16 vCPUs (AMD EPYC)."]}}